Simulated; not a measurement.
{"property": "core-level binding energies and their shifts (XPS)", "surface": "bare Ir(111)", "species": "Si2Cl6 (hexachlorodisilane), after a reaction on the surface. It is split into Cl2Si (bonded to the surface's Ir), Cl3Si (bonded to the surface's Ir) and Cl (bonded to the surface's Ir). Within the adsorbate 1 Si–Si and 2 Si–Cl bonds opened and 1 Si–Cl bond formed.", "structure_from": "r²SCAN+rVV10 in our DFT code relaxed it, after a search with a learned potential. That search was for the whole adsorbate and met this product on the way, so other products may lie lower, and the barrier to it wasn't calculated. In that functional it lies at -4.36 eV from the clean slab and the free adsorbate.", "series": ["Core levels of the products of the adsorption of Si2Cl6 on the close-packed faces of bare metals, changing the metal"], "slab": "The slab was cut from the bulk crystal, with 4 atomic layers. The lowest 2 are held at the bulk's places. Here its cell has 64 Ir, 2 Si and 6 Cl in all, on 1.02 nm², which makes 0.98 of the added species per nm².", "definition": "A binding energy is the energy that takes one electron out of that atom's core shell, with the other electrons relaxed and the nuclei held, as in the main line of an X-ray photoelectron spectrum (XPS). It counts from the Fermi level. For a shift from a gas, the clean face's work function is added. A shift is this line less the other, so that a positive one is a higher binding energy. Its initial-state part is the change in the depth of the shell's Kohn–Sham level without a hole, and its final-state part is the rest, which is negative where the hole is better screened. Satellites, multiplets and vibrations are left out.", "method": "Plane-wave PAW DFT in VASP 6.6.1, in r²SCAN, RPBE and PBEsol, all on that one structure, with a cutoff of 450 eV, real-space projectors, Gaussian smearing of 0.15 eV, a shifted 3×3 mesh, and the Coulomb kernel cut off across the vacuum. The PAW files are Ir, Si_GW and Cl_GW. Each energy is the difference of two self-consistent total energies, with and without the hole (ΔSCF). The hole is spherical and has no spin, and the rest of the core is frozen. The runs have no spin. The electron goes to the Fermi level. Our own classical correction, for a charge and its mirror image with the calculated dipole, takes out the repulsion of the hole's periodic images. Charges are Bader's, from critic2, and count the hole's own. They're only a rough guide to a shift, since a hole makes its atom's basin swell, and the border between two atoms of one element moves easily. So a species' gain of Bader electrons overstates what the hole draws from the slab, most of all where its atom is bonded to the surface. A bond here is a distance within about 0.4 Å of the sum of two covalent radii.", "scale": "The calculation gives only differences, so each functional is made to match one measured line of each element, which no shift depends on: Si 2p3/2 at 107.1 eV in SiH4 gas (our estimate from the 107.3 eV that Ozaki et al., 2016 give for Si 2p, which we take for the doublet's centre); Cl 2p3/2 at 207.39 eV in HCl gas (as given by Beach, 1985); Ir 4f7/2 at 60.8 eV from the Fermi level in iridium (as given by the X-Ray Data Booklet).", "known_errors": "Our lab check was on faces of metals, clean and with atoms or small molecules. r²SCAN missed 19 measured shifts of the substrate's own top atoms by 0.07 eV on average, or 20% of their mean size (RPBE by 0.06 eV and PBEsol by 0.06 eV), and by 0.1 at most, and had the right sign in 15 of the 15 of 0.2 eV or more. It missed 34 binding energies by 0.20 eV on average, or 0.05% (RPBE by 0.26 eV and PBEsol by 0.27 eV), and by 0.7 at most. In a change of those from one species or surface to another it missed by 0.29 eV, or 23% of the changes' mean size. That met our own marks. It had no case like this one, with such a species on this sort of substrate, so these values' errors may be larger. On the molecules by which we chose the PAW files, r²SCAN's shifts differed on average from those of all-electron PySCF, whose whole core relaxes, by 0.18 eV for Si (7%; 6 molecules; 0.11 eV in the final-state part alone) and 0.09 eV for Cl (3%; 7 molecules; 0.03 eV in the final-state part alone). No all-electron calculation has tested the frozen core of Ir. In tests on Al, Cu or Ru, a line moved by 0.02 eV on average and 0.07 at most with the holes twice as far apart, at the same coverage (6 holes, in PBEsol); by 0.01 eV on average and 0.02 at most with a finer k-mesh (6 holes, in PBEsol); by 0.04 eV on average and 0.14 at most with a cutoff of 600 eV and exact projectors (6 holes, in r²SCAN). At the top of a tall species the holes' distance moved one by 0.11 eV. No thicker slab of a metal was tested. No shift of a surface species from a free molecule was checked against measurements, and such a one also has the error of the face's vacuum level. The lines are for this coverage, and include the field of the species in the other cells. In three PBEsol tests outside metals, a quarter of the coverage moved a line by 0.14 to 0.37 eV, or 14 to 27% of the species' change to the vacuum level. A line also depends on its structure: bonds 0.02 Å shorter moved one molecule's Hf 4f by 0.22 eV.", "substrate": {"about": "Its own lines are of a hole in a supercell of 64 atoms of the bulk crystal, at the slab's calculated lattice. The scales' crystals have lattices of their own, so even a pure metal's line can differ a little from the one that sets its scale.", "binding_energy_eV": {"Ir 4f7/2": {"r²SCAN": 60.81, "RPBE": 60.81, "PBEsol": 60.81}}, "clean_face's_work_function_eV": {"r²SCAN": 5.56, "RPBE": 5.35, "PBEsol": 5.64}, "work_function_with_the_species_in_r²SCAN_eV": 5.44}, "lines": [{"line": "Si 2p3/2", "atom": "Si1", "which_is": "Si in Cl2Si, bonded to 2 Cl, and to 3 Ir of the surface", "atoms_like_it_with_itself": 1, "bond_lengths_ang": {"Cl": [2.04, 2.16], "surface Ir": [2.3, 2.31, 2.87]}, "height_over_the_clean_face's_outermost_heavy_atom_ang": 1.9, "binding_energy_eV": {"r²SCAN": 100.44, "RPBE": 100.43, "PBEsol": 100.5}, "shifts": [{"from": "free Si2Cl6's Si bonded to 3 Cl and Si", "eV": {"r²SCAN": -3.18, "RPBE": -3.17, "PBEsol": -2.91}, "initial-state_part_in_r²SCAN_eV": -0.43, "final-state_part_in_r²SCAN_eV": -2.75}], "in_r²SCAN": {"bader_charge_without_and_with_the_hole_e": [2.15, 1.02], "species'_gain_of_bader_electrons_with_the_hole": 1.73, "correction_for_the_hole's_images_already_included_eV": 0.0}}, {"line": "Cl 2p3/2", "atom": "Cl2", "which_is": "Cl, bonded to 3 Ir of the surface", "atoms_like_it_with_itself": 1, "bond_lengths_ang": {"surface Ir": [2.45, 2.49, 2.53]}, "height_over_the_clean_face's_outermost_heavy_atom_ang": 1.9, "binding_energy_eV": {"r²SCAN": 198.7, "RPBE": 198.78, "PBEsol": 198.85}, "shifts": [{"from": "free Si2Cl6's Cl bonded to Si", "eV": {"r²SCAN": -2.2, "RPBE": -2.2, "PBEsol": -1.93}, "initial-state_part_in_r²SCAN_eV": 1.27, "final-state_part_in_r²SCAN_eV": -3.47}], "in_r²SCAN": {"bader_charge_without_and_with_the_hole_e": [-0.34, 0.02], "species'_gain_of_bader_electrons_with_the_hole": 0.71, "correction_for_the_hole's_images_already_included_eV": 0.0}}, {"line": "Si 2p3/2", "atom": "Si3", "which_is": "Si in Cl3Si, bonded to 3 Cl, and to Ir of the surface", "atoms_like_it_with_itself": 1, "bond_lengths_ang": {"Cl": [2.06, 2.07, 2.17], "surface Ir": [2.27]}, "height_over_the_clean_face's_outermost_heavy_atom_ang": 2.3, "binding_energy_eV": {"r²SCAN": 101.37, "RPBE": 101.3, "PBEsol": 101.32}, "shifts": [{"from": "free Si2Cl6's Si bonded to 3 Cl and Si", "eV": {"r²SCAN": -2.25, "RPBE": -2.3, "PBEsol": -2.08}, "initial-state_part_in_r²SCAN_eV": 0.04, "final-state_part_in_r²SCAN_eV": -2.29}], "in_r²SCAN": {"bader_charge_without_and_with_the_hole_e": [2.44, 1.49], "species'_gain_of_bader_electrons_with_the_hole": 1.3, "correction_for_the_hole's_images_already_included_eV": -0.01}}, {"line": "Cl 2p3/2", "atom": "Cl4", "which_is": "Cl in Cl3Si, bonded to Si, and to Ir of the surface", "atoms_like_it_with_itself": 1, "bond_lengths_ang": {"Si": [2.17], "surface Ir": [2.55]}, "height_over_the_clean_face's_outermost_heavy_atom_ang": 2.6, "binding_energy_eV": {"r²SCAN": 198.82, "RPBE": 198.84, "PBEsol": 198.85}, "shifts": [{"from": "free Si2Cl6's Cl bonded to Si", "eV": {"r²SCAN": -2.08, "RPBE": -2.14, "PBEsol": -1.93}, "initial-state_part_in_r²SCAN_eV": 0.65, "final-state_part_in_r²SCAN_eV": -2.73}], "in_r²SCAN": {"bader_charge_without_and_with_the_hole_e": [-0.63, -0.06], "species'_gain_of_bader_electrons_with_the_hole": 0.76, "correction_for_the_hole's_images_already_included_eV": -0.02}}, {"line": "Cl 2p3/2", "atom": "Cl5", "which_is": "Cl in Cl3Si, bonded to Si", "atoms_like_it_with_itself": 2, "bond_lengths_ang": {"Si": [2.06]}, "height_over_the_clean_face's_outermost_heavy_atom_ang": 3.7, "binding_energy_eV": {"r²SCAN": 198.88, "RPBE": 198.89, "PBEsol": 198.89}, "shifts": [{"from": "free Si2Cl6's Cl bonded to Si", "eV": {"r²SCAN": -2.01, "RPBE": -2.09, "PBEsol": -1.89}, "initial-state_part_in_r²SCAN_eV": -0.1, "final-state_part_in_r²SCAN_eV": -1.91}], "in_r²SCAN": {"bader_charge_without_and_with_the_hole_e": [-0.74, -0.04], "species'_gain_of_bader_electrons_with_the_hole": 0.88, "correction_for_the_hole's_images_already_included_eV": -0.07}}, {"line": "Cl 2p3/2", "atom": "Cl6", "which_is": "Cl in Cl2Si, bonded to Si, and to Ir of the surface", "atoms_like_it_with_itself": 1, "bond_lengths_ang": {"Si": [2.16], "surface Ir": [2.57]}, "height_over_the_clean_face's_outermost_heavy_atom_ang": 2.6, "binding_energy_eV": {"r²SCAN": 198.75, "RPBE": 198.78, "PBEsol": 198.8}, "shifts": [{"from": "free Si2Cl6's Cl bonded to Si", "eV": {"r²SCAN": -2.15, "RPBE": -2.2, "PBEsol": -1.97}, "initial-state_part_in_r²SCAN_eV": 0.68, "final-state_part_in_r²SCAN_eV": -2.83}], "in_r²SCAN": {"bader_charge_without_and_with_the_hole_e": [-0.63, -0.07], "species'_gain_of_bader_electrons_with_the_hole": 0.82, "correction_for_the_hole's_images_already_included_eV": -0.01}}, {"line": "Cl 2p3/2", "atom": "Cl7", "which_is": "Cl in Cl2Si, bonded to Si", "atoms_like_it_with_itself": 1, "bond_lengths_ang": {"Si": [2.04]}, "height_over_the_clean_face's_outermost_heavy_atom_ang": 3.6, "binding_energy_eV": {"r²SCAN": 198.83, "RPBE": 198.85, "PBEsol": 198.85}, "shifts": [{"from": "free Si2Cl6's Cl bonded to Si", "eV": {"r²SCAN": -2.07, "RPBE": -2.13, "PBEsol": -1.93}, "initial-state_part_in_r²SCAN_eV": 0.08, "final-state_part_in_r²SCAN_eV": -2.15}], "in_r²SCAN": {"bader_charge_without_and_with_the_hole_e": [-0.73, -0.05], "species'_gain_of_bader_electrons_with_the_hole": 0.95, "correction_for_the_hole's_images_already_included_eV": -0.05}}, {"line": "Ir 4f7/2", "atom": "Ir8", "which_is": "surface Ir bonded to 9 Ir, and to Cl and Si of the species", "atoms_like_it_with_itself": 1, "bond_lengths_ang": {"Ir": "2.67 to 2.78", "species Cl": [2.57], "species Si": [2.87]}, "height_over_the_clean_face's_outermost_heavy_atom_ang": 0.1, "binding_energy_eV": {"r²SCAN": 60.47, "RPBE": 60.47, "PBEsol": 60.48}, "shifts": [{"from": "the substrate's own line", "eV": {"r²SCAN": -0.34, "RPBE": -0.34, "PBEsol": -0.32}, "initial-state_part_in_r²SCAN_eV": -0.36, "final-state_part_in_r²SCAN_eV": 0.02}], "in_r²SCAN": {"bader_charge_without_and_with_the_hole_e": [0.04, -0.11], "correction_for_the_hole's_images_already_included_eV": 0.0}}, {"line": "Ir 4f7/2", "atom": "Ir9", "which_is": "surface Ir bonded to 9 Ir, and to Si of the species", "atoms_like_it_with_itself": 3, "bond_lengths_ang": {"Ir": "2.64 to 2.79", "species Si": [2.3]}, "height_over_the_clean_face's_outermost_heavy_atom_ang": 0.1, "binding_energy_eV": {"r²SCAN": 60.47, "RPBE": 60.47, "PBEsol": 60.46}, "shifts": [{"from": "the substrate's own line", "eV": {"r²SCAN": -0.34, "RPBE": -0.34, "PBEsol": -0.34}, "initial-state_part_in_r²SCAN_eV": -0.51, "final-state_part_in_r²SCAN_eV": 0.17}], "in_r²SCAN": {"bader_charge_without_and_with_the_hole_e": [-0.51, -0.61], "range_of_the_like_atoms'_initial-state_shifts_from_this_one_eV": [-0.04, 0.06], "correction_for_the_hole's_images_already_included_eV": 0.0}}, {"line": "Ir 4f7/2", "atom": "Ir10", "which_is": "surface Ir bonded to 9 Ir, and to Cl of the species", "atoms_like_it_with_itself": 4, "bond_lengths_ang": {"Ir": "2.63 to 2.79", "species Cl": [2.49]}, "height_over_the_clean_face's_outermost_heavy_atom_ang": 0.0, "binding_energy_eV": {"r²SCAN": 60.5, "RPBE": 60.5, "PBEsol": 60.51}, "shifts": [{"from": "the substrate's own line", "eV": {"r²SCAN": -0.31, "RPBE": -0.31, "PBEsol": -0.29}, "initial-state_part_in_r²SCAN_eV": -0.33, "final-state_part_in_r²SCAN_eV": 0.02}], "in_r²SCAN": {"bader_charge_without_and_with_the_hole_e": [0.06, -0.1], "range_of_the_like_atoms'_initial-state_shifts_from_this_one_eV": [-0.08, 0.06], "correction_for_the_hole's_images_already_included_eV": 0.0}}], "agreement_of_the_functionals": {"shifts_whose_sign_they_agree_on": 10, "shifts_whose_sign_they_disagree_on": 0, "their_mean_span": "0.17 eV, or 10% of the shifts' mean size"}, "clean_face's_top_atoms'_binding_energies_in_r²SCAN_eV": ["Ir bonded to 9 Ir, 0.0 Å deep: 60.34", "Ir bonded to 12 Ir, 2.2 Å deep: 60.96"], "structure": {"about": "In Å, with z along the outward normal. The atoms with lines are numbered, and the rest of the species and the slab's nearest atoms follow.", "cell_ang": [[10.844, 0.0, 0.0], [-5.422, 9.391, 0.0], [0.0, 0.0, 21.0]], "atoms": ["Si1 0.00 0.00 0.00", "Cl2 1.91 -4.31 0.02", "Si3 -2.61 -3.28 0.45", "Cl4 -3.64 -1.38 0.69", "Cl5 -1.07 -3.14 1.80", "Cl6 1.78 -0.97 0.73", "Cl7 -0.88 0.68 1.71", "Ir8 1.91 -1.12 -1.84", "Ir9 0.53 1.29 -1.83", "Ir10 3.27 -3.47 -1.88", "Cl -3.93 -4.60 1.34", "Ir -2.21 -3.49 -1.78", "Ir -0.87 -1.13 -1.82", "Ir 1.86 -5.87 -1.88", "Ir 0.48 -3.48 -1.89", "Ir -3.58 -1.11 -1.84", "Ir 4.56 -2.71 -4.05", "Ir -0.82 3.56 -1.92", "Ir 1.86 3.56 -1.91", "Ir 5.91 -3.49 -1.91", "Ir 4.58 -1.11 -1.91", "Ir 3.20 -0.35 -4.06", "Ir 3.22 -5.04 -4.08", "Ir 1.85 -2.68 -4.05", "Ir 3.24 1.24 -1.91", "Ir 1.87 2.00 -4.08", "Ir -0.84 2.00 -4.08", "Ir 0.50 -0.34 -4.05", "Ir -2.22 1.24 -1.90"]}, "run_times": ["the ground state of a slab in VASP, in PBEsol and then RPBE and then r²SCAN (72 atoms): 2,132 s on 16 vCPUs (AMD EPYC).", "a core hole of a slab in VASP, in PBEsol and then RPBE and then r²SCAN, 10 runs (72 atoms): 2,187 to 3,913 s each on 16 vCPUs (AMD EPYC, Intel Xeon)."]}